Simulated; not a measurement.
{"formula": "Ag2CrS2F", "space_group": "P-3m1", "property": "lattice thermal conductivity", "of": {"temperature_K": 300}, "method": {"name": "harmonic phonons by finite displacements in r²SCAN", "program": "Our DFT code for the forces and phonopy 4.13 for the interpolation, with our own scripts for the force constants and sums", "known_error": "In our tests of r²SCAN, 11 of 136 crystals with a measured structure had an imaginary mode, and in 7 crystals whose lowest mode was at 20i to 73i cm⁻¹, VASP's lay within 9 cm⁻¹ of it."}, "notes": ["The remaining notes are on the crystal's structure and ground state.", "r²SCAN can choose the wrong magnetic order, or give one to a crystal that really has none."], "caution": "Some of these results are doubtful; see the notes after them.", "structure": {"cell": {"a": 3.542, "c": 9.064}, "sites": [["Ag", "2d", "1/3", "2/3", 0.3431], ["Cr", "1a", 0, 0, 0], ["S", "2d", "1/3", "2/3", 0.8548], ["F", "1b", 0, 0, 0.5]], "relaxed_in": "r²SCAN", "starting_structure": "a calculated one, made by putting other elements into a structure from the Materials Project or the Crystallography Open Database and relaxing it with the learned potential PET-OMat"}, "values": {"conductivity_W_per_m_K": null}, "ground_state": {"method": "r²SCAN", "program": "our DFT code", "energy_above_hull_meV_per_atom": 202, "magnetic_order": "antiferromagnetic", "kind_of_order_is_decided_in_this_method": false}, "notes_on_the_results": {"notes": ["No conductivity was calculated, since the Boltzmann equation needs every phonon to be real.", "There are imaginary modes at 2 of the 4 wavevectors that were calculated. The lowest calculated mode is 25i cm⁻¹ at M. It has 79% of its kinetic energy on Ag and 21% on F, and moves the atoms mostly perpendicular to c. F moves furthest. So the crystal would probably distort at 0 K, unless zero-point motion prevents it. Heat can make such a structure stable, which harmonic phonons can't show.", "The remaining notes are on the crystal's structure and ground state.", "The magnetic order is undecided, since the lowest states are too close to rank with confidence.", "The gap depends on the order: in r²SCAN and on the same k-points, another state, with a net moment of 3.0 μB per formula unit, has a gap that is 0.22 eV narrower.", "Without a U, the gap in r²SCAN of a compound with moments on an open d shell can be several times too narrow."]}, "run_times": {"this_property": ["Our DFT code, r²SCAN single point (12 atoms, 288 k-points, spin-polarised): 17 s on 4 vCPUs (AMD EPYC).", "Our DFT code, r²SCAN single point, 25 runs (spin-polarised): from 19 s (12 atoms, 288 k-points) to 57 s (24 atoms, 144 k-points) on 16 vCPUs (AMD EPYC), summing to 15 min.", "Our DFT code, PBEsol+U single point, 7 runs (12 atoms, spin-polarised): from 7 s (98 k-points) to 19 s (288 k-points) on 4 vCPUs (AMD EPYC), summing to 99 s.", "Our DFT code, PBEsol+U search for the lowest filling of the orbitals (12 atoms, 16 k-points, spin-polarised, light settings): 6 s on 4 vCPUs (AMD EPYC).", "Our DFT code, PBEsol+U relaxation, 2 runs (12 atoms, spin-polarised): 12 s (324 k-points, 2 steps) and 21 s (144 k-points, 8 steps) on 16 vCPUs (AMD EPYC).", "Our DFT code, PBEsol+U single point with band energies (12 atoms, 324 k-points, bands at 78 k-points, spin-polarised): 11 s on 16 vCPUs (AMD EPYC).", "Our DFT code, PBEsol+U single point with band energies (12 atoms, 324 k-points, bands at 15 k-points, spin-polarised): 18 s on 4 vCPUs (AMD EPYC).", "Our DFT code, PBEsol+U DFPT permittivity and Born charges with their ground state (12 atoms, 324 k-points, 441-point k-mesh for the density and further k-points of its own for the field's response, spin-polarised): 47 s on 16 vCPUs (AMD EPYC).", "phonopy, phonon spectrum and thermal properties from given force constants (6 atoms): 2 s on 4 vCPUs (Intel Xeon).", "phonopy, phonon density of states from given force constants (6 atoms): 2 s on 4 vCPUs (Intel Xeon).", "Together these used 4.6 vCPU-hours."]}}